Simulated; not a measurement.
{"series": "CHCH(CH)O* → CHCHO* + CH*, on the clean faces of conductors", "what_changes": "the face", "about": "These values are gathered from the members' own records, and the series may have further members that aren't given here. A pair of members is compared in the methods that have both. The methods disagree on it if two put it in opposite orders, each by more than any stated margin, and it's otherwise too close to tell if one is within that margin. Signs are counted likewise. A percentage is null where the mean size is within the margin. Agreement between methods doesn't show that they're right.", "quantities": [{"quantity": "the reaction's energy, in eV", "methods_and_checks": ["Plane-wave PAW DFT. rev-vdW-DF2 made the structures and vibrations, from starts that learned potentials proposed, and r²SCAN+rVV10, optB88-vdW and RPBE are single points on those structures. optB88-vdW is close kin to rev-vdW-DF2, so their agreement shows little, and RPBE has no dispersion, so it binds large fragments too weakly. A star marks what is adsorbed. Each fragment is alone in its cell on a clean face, where a film that grows is crowded and rough. Energies are electronic, with no zero-point energy unless they say so. Against 9 binding energies of H, O and small molecules on Ru, Rh and Ir, derived from measurements, the mean absolute error was 0.33 eV (29% of the mean size) in rev-vdW-DF2, 0.49 (43%) in r²SCAN+rVV10, 0.33 (29%) in optB88-vdW and 0.29 (25%) in RPBE. In rev-vdW-DF2, all of them were too strong. RPBE's error is mostly that of NH₃ and two alkanes, which it binds too weakly or not at all. In rev-vdW-DF2, 7 differences between them of over 0.2 eV (0.61 on average) were 25% off, and 100% had the right sign. So rev-vdW-DF2 missed our pass mark (0.2 eV and 25%, with differences under 50% off and 85% right in sign). Trends between faces are barely tested. No measured case had a halogen, a precursor or a large ligand, or was on Mo or a compound."], "members": [{"member": "Ir(100)", "rev-vdW-DF2": -1.27, "r²SCAN+rVV10": -1.51, "optB88-vdW": -1.19, "RPBE": -1.16}, {"member": "Rh(100)", "rev-vdW-DF2": -1.54, "r²SCAN+rVV10": -1.69, "optB88-vdW": -1.49, "RPBE": -1.53}], "agreement": {"margin": 0.05, "all methods but RPBE": {"on_each_member's_sign": {"agree": 2, "disagree": 0}, "on_each_pair's_order": {"agree": 1, "disagree": 0}}, "all methods": {"on_each_member's_sign": {"agree": 2, "disagree": 0}, "on_each_pair's_order": {"agree": 1, "disagree": 0}}, "r²SCAN+rVV10 against rev-vdW-DF2": {"on_each_member's_sign": {"agree": 2, "disagree": 0}, "on_each_pair's_order": {"agree": 1, "disagree": 0}, "mean_difference": -0.195, "mean_absolute_difference_as_percent_of_the_mean_size": 13.9, "mean_absolute_difference_in_changes_between_members_as_percent_of_their_mean_size": 33.3}, "optB88-vdW against rev-vdW-DF2": {"on_each_member's_sign": {"agree": 2, "disagree": 0}, "on_each_pair's_order": {"agree": 1, "disagree": 0}, "mean_difference": 0.065, "mean_absolute_difference_as_percent_of_the_mean_size": 4.6, "mean_absolute_difference_in_changes_between_members_as_percent_of_their_mean_size": 11.1}, "RPBE against rev-vdW-DF2": {"on_each_member's_sign": {"agree": 2, "disagree": 0}, "on_each_pair's_order": {"agree": 1, "disagree": 0}, "mean_difference": 0.06, "mean_absolute_difference_as_percent_of_the_mean_size": 4.3, "mean_absolute_difference_in_changes_between_members_as_percent_of_their_mean_size": 37.0}}}, {"quantity": "the barrier, as the rise from the reactants to the highest of them, the top and the products, in eV", "methods_and_checks": ["Plane-wave PAW DFT. rev-vdW-DF2 made the structures and vibrations, from starts that learned potentials proposed, and r²SCAN+rVV10, optB88-vdW and RPBE are single points on those structures. optB88-vdW is close kin to rev-vdW-DF2, so their agreement shows little, and RPBE has no dispersion, so it binds large fragments too weakly. A star marks what is adsorbed. Each fragment is alone in its cell on a clean face, where a film that grows is crowded and rough. Energies are electronic, with no zero-point energy unless they say so. Against 15 barriers of small molecules on Ru, Rh, Ir and NiAl, derived from measurements (three are those of functionals that match molecular beams, one of them RPBE), the mean absolute error was 0.41 eV (46% of the mean size) in rev-vdW-DF2, 0.50 (55%) in r²SCAN+rVV10, 0.35 (39%) in optB88-vdW and 0.16 (18%) in RPBE. On average rev-vdW-DF2 put the 7 from the gas 0.56 eV (77%) too low, the 5 splittings on the surface 0.29 eV (31%) too low and the 3 recombinations 0.28 eV (22%) too high. In rev-vdW-DF2, 29 differences between them of over 0.2 eV (0.87 on average) were 58% off, and 86% had the right sign. So rev-vdW-DF2 missed our pass mark (0.2 eV and 25%, with differences under 50% off and 85% right in sign). RPBE met it. Trends between faces are barely tested. No measured case had a halogen, a precursor or a large ligand, or was on Mo or a silicide."], "members": [{"member": "Ir(100)", "rev-vdW-DF2": 0.54, "r²SCAN+rVV10": 0.55, "optB88-vdW": 0.53, "RPBE": 0.55}, {"member": "Rh(100)", "rev-vdW-DF2": 0.47, "r²SCAN+rVV10": 0.45, "optB88-vdW": 0.51, "RPBE": 0.52}], "agreement": {"margin": 0.05, "all methods but RPBE": {"on_each_member's_sign": {"agree": 2, "disagree": 0}, "on_each_pair's_order": {"agree": 0, "disagree": 0, "too_close_to_tell": 1}}, "all methods": {"on_each_member's_sign": {"agree": 2, "disagree": 0}, "on_each_pair's_order": {"agree": 0, "disagree": 0, "too_close_to_tell": 1}}, "r²SCAN+rVV10 against rev-vdW-DF2": {"on_each_member's_sign": {"agree": 2, "disagree": 0}, "on_each_pair's_order": {"agree": 1, "disagree": 0}, "mean_difference": -0.005, "mean_absolute_difference_as_percent_of_the_mean_size": 3.0, "mean_absolute_difference_in_changes_between_members_as_percent_of_their_mean_size": 42.9}, "optB88-vdW against rev-vdW-DF2": {"on_each_member's_sign": {"agree": 2, "disagree": 0}, "on_each_pair's_order": {"agree": 0, "disagree": 0, "too_close_to_tell": 1}, "mean_difference": 0.015, "mean_absolute_difference_as_percent_of_the_mean_size": 5.0, "mean_absolute_difference_in_changes_between_members_as_percent_of_their_mean_size": 71.4}, "RPBE against rev-vdW-DF2": {"on_each_member's_sign": {"agree": 2, "disagree": 0}, "on_each_pair's_order": {"agree": 0, "disagree": 0, "too_close_to_tell": 1}, "mean_difference": 0.03, "mean_absolute_difference_as_percent_of_the_mean_size": 5.9, "mean_absolute_difference_in_changes_between_members_as_percent_of_their_mean_size": 57.1}}}]}